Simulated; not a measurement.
{"formula": "BaAu2Ga2", "space_group": "P4/nmm", "property": "relaxed structure and formation energy", "method": {"name": "r²SCAN", "program": "our DFT code", "known_error": "On alloys and other crystals with few anions or none in our tests, it missed measured formation enthalpies by 0.05 eV per atom and volumes by 1.5% on average. Its competing phases and elements may have used any of our builds. Put on one zero, their energies agreed within 0.13 meV per atom in nine of ten, but about one magnetic run in fifty ended in another state."}, "notes": ["A learned potential took the relaxation's first steps, and DFT finished it. No distortion of lower symmetry was looked for, except any that an order of spins or orbitals brings, so the crystal may be unstable against one.", "The values with spin–orbit coupling rest on a further run, with no atom moved. All the others leave it out. In our tests on six compounds, our DFT code and VASP differed by 0.01 eV per atom on average in the coupling's effect on the formation energy.", "The hull is built from a list of measured and predicted phases of these elements, in the same method. Most of those were relaxed by a learned potential and then loosely by DFT, which in a few left the potential's cell as it was.", "In our tests the cohesive energies of 22 transition metals missed by 0.4 eV per atom on average, and a compound carries its elements' errors in proportion.", "The states at the Fermi level are averaged over about 0.1 eV.", "A label such as Au1 counts that element's sites, in the structure's order.", "The formation energy is relative to bcc Ba, fcc Au and α-Ga."], "structure": {"origin_choice": 2, "cell": {"a": 4.694, "c": 10.378}, "sites": [["Ba", "2c", 0.25, 0.25, 0.2513], ["Au", "2a", 0.75, 0.25, 0], ["Au", "2c", 0.25, 0.25, 0.6242], ["Ga", "2b", 0.75, 0.25, 0.5], ["Ga", "2c", 0.25, 0.25, 0.8815]], "relaxed_in": "r²SCAN", "before_relaxation": {"source": "a calculated one from the Alexandria database", "space_group": "P4/nmm", "origin_choice": 2, "cell": {"a": 4.733, "c": 10.555}, "sites": [["Ba", "2c", 0.25, 0.25, 0.2513], ["Au", "2a", 0.75, 0.25, 0], ["Au", "2c", 0.25, 0.25, 0.6261], ["Ga", "2b", 0.75, 0.25, 0.5], ["Ga", "2c", 0.25, 0.25, 0.8803]]}}, "values": {"formation_energy_eV_per_atom": -0.626, "energy_above_hull_meV_per_atom": 0, "cohesive_energy_eV_per_atom": 3.54, "band_gap_eV": 0.0, "states_at_fermi_level_per_eV_per_atom": 0.53, "unenhanced_sommerfeld_coefficient_mJ_per_K2_per_mol_of_atoms": 1.26, "density_g_per_cm3": 9.74, "volume_Å3_per_atom": 22.87, "magnetic_order": "none", "formation_energy_with_spin_orbit_eV_per_atom": -0.639, "band_gap_with_spin_orbit_eV": 0.0, "states_at_fermi_level_with_spin_orbit_per_eV_per_atom": 0.51, "dimensions_of_bonding": 3, "is_polar": false, "nearest_neighbours_Å": {"Au–Ga": 2.65, "Ba–Ga": 3.49}, "neighbours": {"Ba": "9 Ga (4 at 3.49, 4 at 3.59 and 1 at 3.84 Å) and 8 Au (4 at 3.51 and 4 at 3.56 Å)", "Au1": "4 Ga at 2.65 Å, 4 Au at 3.32 Å and 4 Ba at 3.51 Å", "Au2": "5 Ga (1 at 2.67 and 4 at 2.68 Å) and 4 Ba at 3.56 Å", "Ga1": "4 Au at 2.68 Å, 4 Ga at 3.32 Å and 4 Ba at 3.49 Å", "Ga2": "5 Au (4 at 2.65 and 1 at 2.67 Å) and 5 Ba (4 at 3.59 and 1 at 3.84 Å)"}, "lowest_mixture_of_other_formulas": [{"formula": "BaAu3Ga2", "space_group": "Cmcm", "share_of_atoms": 0.48, "formation_energy_eV_per_atom": -0.591, "structure_is_from": "Alexandria"}, {"formula": "BaAuGa3", "space_group": "Cmcm", "share_of_atoms": 0.4, "formation_energy_eV_per_atom": -0.594, "structure_is_by_analogy": true}, {"formula": "BaAu2", "space_group": "P6/mmm", "share_of_atoms": 0.12, "formation_energy_eV_per_atom": -0.816, "structure_is_from": "the Materials Project"}], "energy_above_that_mixture_meV_per_atom": -6}, "notes_on_the_results": {"notes": ["Another structure of this formula, one built by analogy with a form of BaAu₂In₂, in space group Pnma, lies 15 meV per atom above the crystal.", "The relaxed crystal is itself among the listed phases, one built by analogy with a form of SrAu₂Ga₂.", "No lower state came from starting with parallel spins."]}, "run_times": {"relaxation_and_ground_state": ["The learned potential PET-MAD, first guess at the structure, which DFT may not use (10 atoms): 13 s on 4 vCPUs (AMD EPYC).", "Our DFT code, r²SCAN single point, 5 runs (10 atoms): from 10 s (144 k-points, light settings) to 19 s (384 k-points) on 4 vCPUs (AMD EPYC), summing to 81 s.", "Our DFT code, r²SCAN relaxation (10 atoms, 192 k-points, 5 steps): 10 s on 16 vCPUs (AMD EPYC).", "Our DFT code, r²SCAN single point with band energies (10 atoms, 196 k-points, bands at 121 k-points): 14 s on 16 vCPUs (AMD EPYC).", "Our DFT code, r²SCAN single point with density of states (10 atoms, 72 k-points, 576-point k-mesh for the density of states): 24 s on 4 vCPUs (AMD EPYC).", "Our DFT code, r²SCAN+SOC single point with density of states (10 atoms, 72 k-points, 576-point k-mesh for the density of states): 23 s on 16 vCPUs (AMD EPYC).", "Together these used 20 vCPU-minutes."]}}